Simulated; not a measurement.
{"material": "amorphous In₆₂Sn₃₈ oxide", "family": "amorphous oxide semiconductors", "design": {"base": "Sn", "second": "In", "second_percent": 62, "third": null, "third_percent": 0, "fourth": null, "fourth_percent": 0}, "nominal_atomic_percent": {"In": 23.05, "O": 62.83, "Sn": 14.13}, "method": "One cell of this glass, which learned potentials quenched from the melt and DFT then relaxed. One cell's values scatter about the glass's. Springs kept the hot anions from pairing. So fast a quench leaves more disorder than a real glass has, and the composition may really crystallise or unmix. VASP then calculated the cells in r²SCAN+rVV10 at one k-point, without spin. A cell counts as relaxed if no force is over 0.15 eV/Å. A learned potential proposes how the ions follow a strain or a field, and directions in which it slides are pinned. That can leave one cell's modulus a fifth too high. The moduli are Voigt's averages, an upper bound. Neighbours are counted within 1.32 times the cation's usual distance to its three nearest anions, and their means are over the cations. The mean bond length averages each kind of bond's median. The formation energy is from the elements' crystals and molecules, whose runs had their own cutoff and k-meshes, with no correction. The electrons' responses are plain r²SCAN's. The spectrum is of independent electrons on a finer mesh, with the empty bands raised by HSE06's shift. Tauc's line is fitted where α is 30,000 to 200,000 per cm, and no gap is given where it ends well below the cells' lowest transitions. The index is at 633 nm, from ε∞ in a finite field, with that spectrum's dispersion.", "check_against_measurements": {"summary": "Against measurements on dense films and bulk glasses of oxides and oxynitrides, this method's mean error, and its root-mean-square error in a change, were: density 1% low and 5% (45 cases); Young's modulus 18% low and 21% (29 cases); index 1% high and 3% (34 cases); dielectric constant κ 3% low and 37% (76 cases); Tauc gap 13% low and 23% (31 cases, and 1 with no value). Over amorphous materials of all sorts, they were 1% high and 2% for 50 bond lengths, and 1% high and 13% for 53 coordination numbers. No formation energy or thermal conductivity was compared.", "properties": {"density": {"bar": "met", "least_change_taken_as_resolved": "12%"}, "Young's modulus": {"bar": "missed, with an error in a change of 21% (23% among films), against a bar of 11% and 64% for predicting no change", "least_change_taken_as_resolved": "26%"}, "refractive index": {"bar": "missed, with an error in a change of 4.1% among films, against a bar of 3.5% and 19% for predicting no change", "least_change_taken_as_resolved": "7%"}, "dielectric constant κ": {"bar": "missed, with an error in a change of 37% (45% among films), against a bar of 15% and 90% for predicting no change", "least_change_taken_as_resolved": "57%"}, "mean bond length": {"bar": "missed, with an error in a change of 2.7% among films, against a bar of 2% and 22% for predicting no change", "least_change_taken_as_resolved": "4%"}, "mean coordination number": {"bar": "missed, with an error in a change of 13% (15% among films), against a bar of 10% and 69% for predicting no change", "least_change_taken_as_resolved": "17%"}}}, "atoms_in_the_cell": {"In": 22, "O": 61, "Sn": 14}, "density_g_per_cm3": 6.736, "youngs_modulus_gpa": 118.85, "mean_coordination": 5.722, "mean_bond_length_angstrom": 2.128, "formation_energy_ev_per_atom": -1.786, "static_dielectric_constant": 14.652, "bulk_modulus_gpa": 117.432, "shear_modulus_gpa": 44.636, "hse06_gap_between_levels_at_gamma_ev": 1.972, "failures": [], "structure_from_the_learned_potential": {"cubic_cell_side_angstrom": 10.85, "positions_angstrom": {"In": [[10.521, 9.639, 6.654], [8.91, 2.548, 8.965], [1.351, 3.691, 7.862], [4.549, 2.779, 10.293], [3.099, 9.594, 1.274], [3.2, 0.477, 7.425], [9.696, 0.05, 1.318], [7.27, 7.602, 6.725], [7.148, 5.296, 9.767], [4.705, 0.456, 4.164], [9.799, 7.837, 3.864], [8.081, 7.311, 1.13], [4.186, 7.654, 4.228], [5.28, 8.709, 9.204], [9.162, 4.485, 6.243], [6.931, 5.33, 3.799], [8.507, 9.367, 9.496], [1.203, 6.771, 6.017], [7.752, 0.155, 6.876], [4.451, 6.347, 1.189], [1.658, 10.12, 4.1], [5.707, 2.693, 7.161]], "O": [[8.631, 1.619, 2.405], [1.807, 9.006, 10.542], [5.978, 8.312, 5.128], [3.501, 2.917, 3.454], [9.942, 1.301, 10.224], [4.534, 10.179, 10.703], [1.327, 8.975, 2.346], [3.542, 9.404, 8.148], [4.492, 1.665, 8.595], [10.262, 6.687, 2.082], [10.316, 2.803, 7.215], [8.481, 4.643, 2.404], [10.439, 5.933, 4.656], [3.251, 0.38, 2.603], [7.25, 1.652, 8.169], [9.429, 0.813, 5.427], [9.047, 9.649, 2.937], [6.007, 10.28, 2.702], [2.608, 2.396, 0.369], [6.804, 9.438, 7.953], [5.598, 4.154, 8.937], [2.144, 6.351, 1.252], [1.306, 0.195, 6.162], [3.526, 9.575, 4.77], [0.691, 8.138, 7.695], [0.883, 1.23, 3.758], [1.701, 1.596, 8.431], [4.564, 4.433, 6.435], [4.294, 8.116, 2.176], [7.497, 3.08, 5.92], [2.603, 6.201, 4.614], [0.524, 8.573, 5.023], [0.963, 3.833, 1.992], [6.045, 6.74, 8.261], [6.877, 0.352, 4.916], [3.937, 4.458, 0.624], [7.753, 5.881, 5.612], [0.161, 5.43, 7.267], [9.794, 8.82, 0.347], [8.691, 4.695, 8.326], [4.894, 5.628, 3.652], [7.978, 0.116, 0.058], [9.897, 3.312, 4.463], [3.949, 7.077, 9.834], [2.87, 4.466, 9.043], [8.619, 8.886, 5.543], [4.418, 1.399, 5.948], [2.937, 6.742, 7.344], [5.808, 1.831, 0.886], [6.624, 3.131, 3.388], [0.862, 6.556, 9.911], [8.907, 6.225, 10.464], [1.809, 3.429, 5.789], [7.865, 3.455, 10.578], [0.511, 3.709, 9.956], [7.683, 7.397, 3.163], [6.459, 5.878, 0.859], [8.907, 7.716, 8.119], [6.822, 8.652, 10.79], [9.431, 10.578, 8.063], [0.873, 0.71, 1.182]], "Sn": [[2.074, 2.045, 2.346], [0.659, 7.748, 0.859], [8.125, 1.998, 4.355], [2.292, 7.978, 8.873], [3.476, 4.385, 4.744], [6.208, 10.647, 0.757], [1.971, 4.692, 0.13], [7.412, 2.987, 1.534], [7.301, 9.34, 3.97], [0.979, 1.665, 10.241], [4.343, 5.59, 8.182], [0.317, 1.929, 5.559], [10.025, 6.256, 8.83], [10.375, 4.777, 3.006]]}}, "structure_relaxed_by_dft": {"cubic_cell_side_angstrom": 10.838, "positions_angstrom": {"In": [[10.529, 9.659, 6.646], [8.89, 2.521, 8.954], [1.345, 3.68, 7.843], [4.568, 2.762, 10.296], [3.074, 9.618, 1.26], [3.206, 0.489, 7.403], [9.702, 0.04, 1.325], [7.265, 7.587, 6.724], [7.135, 5.284, 9.76], [4.716, 0.466, 4.154], [9.814, 7.846, 3.856], [8.085, 7.296, 1.128], [4.166, 7.656, 4.222], [5.274, 8.7, 9.197], [9.145, 4.478, 6.239], [6.919, 5.34, 3.783], [8.503, 9.347, 9.487], [1.194, 6.766, 6.017], [7.744, 0.143, 6.868], [4.448, 6.35, 1.197], [1.67, 10.12, 4.097], [5.703, 2.7, 7.151]], "O": [[8.61, 1.608, 2.396], [1.792, 9.008, 10.518], [5.967, 8.288, 5.126], [3.494, 2.927, 3.443], [9.928, 1.318, 10.247], [4.533, 10.174, 10.685], [1.302, 8.972, 2.349], [3.535, 9.409, 8.144], [4.471, 1.68, 8.579], [10.259, 6.675, 2.085], [10.3, 2.791, 7.198], [8.476, 4.635, 2.399], [10.417, 5.928, 4.665], [3.268, 0.398, 2.593], [7.226, 1.635, 8.162], [9.426, 0.8, 5.418], [9.036, 9.646, 2.941], [6.013, 10.254, 2.7], [2.611, 2.404, 0.358], [6.802, 9.42, 7.945], [5.582, 4.151, 8.924], [2.141, 6.34, 1.265], [1.317, 0.215, 6.147], [3.538, 9.583, 4.773], [0.68, 8.144, 7.687], [0.879, 1.24, 3.73], [1.687, 1.58, 8.417], [4.55, 4.44, 6.425], [4.257, 8.129, 2.17], [7.486, 3.075, 5.91], [2.578, 6.198, 4.596], [0.539, 8.576, 5.023], [0.965, 3.832, 1.986], [6.035, 6.734, 8.256], [6.873, 0.346, 4.905], [3.948, 4.456, 0.619], [7.73, 5.864, 5.611], [0.161, 5.42, 7.268], [9.782, 8.792, 0.348], [8.671, 4.668, 8.322], [4.879, 5.633, 3.635], [7.981, 0.105, 0.053], [9.877, 3.306, 4.445], [3.932, 7.071, 9.819], [2.85, 4.484, 9.019], [8.617, 8.876, 5.554], [4.415, 1.423, 5.926], [2.942, 6.752, 7.316], [5.802, 1.804, 0.905], [6.602, 3.126, 3.39], [0.87, 6.548, 9.898], [8.922, 6.152, 10.495], [1.804, 3.435, 5.763], [7.81, 3.422, 10.554], [0.51, 3.71, 9.946], [7.689, 7.384, 3.165], [6.455, 5.865, 0.874], [8.884, 7.669, 8.149], [6.811, 8.62, 10.776], [9.427, 10.57, 8.069], [0.906, 0.676, 1.168]], "Sn": [[2.083, 2.051, 2.331], [0.666, 7.733, 0.858], [8.113, 1.991, 4.347], [2.285, 7.981, 8.852], [3.47, 4.392, 4.73], [6.212, 10.615, 0.759], [1.985, 4.695, 0.118], [7.391, 2.984, 1.54], [7.293, 9.314, 3.975], [0.98, 1.662, 10.23], [4.333, 5.589, 8.172], [0.315, 1.936, 5.533], [10.012, 6.211, 8.845], [10.369, 4.78, 3.004]]}}, "run_times": ["melt and quench on the learned potential PET-MAD-S 1.6 (with VASP's single points, to correct its pressure), 6 runs (97 to 102 atoms): 2,914 to 6,738 s each on 16 vCPUs (AMD EPYC).", "r²SCAN+rVV10 relaxation in VASP, 6 runs (97 to 102 atoms): 578 to 2,314 s each on 16 vCPUs (AMD EPYC).", "r²SCAN response to a field in VASP, 4 runs (97 to 102 atoms): 1,902 to 4,080 s each on 16 vCPUs (AMD EPYC, Intel Xeon).", "r²SCAN+rVV10 force constants in VASP, 4 runs (97 to 102 atoms): 699 to 1,230 s each on 16 vCPUs (AMD EPYC).", "r²SCAN+rVV10 elastic constants in VASP, 6 runs (97 to 102 atoms): 1,122 to 2,299 s each on 16 vCPUs (AMD EPYC, Intel Xeon).", "HSE06 levels in VASP, 4 runs (97 to 102 atoms): 212 to 352 s each on 16 vCPUs (AMD EPYC, Intel Xeon).", "r²SCAN optical spectrum in VASP, 4 runs (97 to 102 atoms): 1,245 to 2,155 s each on 16 vCPUs (AMD EPYC, Intel Xeon)."]}